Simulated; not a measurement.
{"formula": "NaBrO2·3H2O", "space_group": "P-1", "property": "lattice thermal conductivity", "of": {"temperature_K": 600}, "method": {"name": "the phonons' Boltzmann equation with three-phonon, four-phonon and isotope scattering, and wave-like tunnelling between branches, on forces from r²SCAN+rVV10", "program": "The DFT code, phono3py 4.13 and FourPhonon 1.3, with our own scripts for the force constants", "known_error": "In our tests near 300 K, some in PBEsol, crystals that were too anharmonic for this method or had imaginary modes came out at 0.3 to 4 times the measured value."}, "notes": ["The crystal is taken as perfectly ordered, and any mixing of its elements on one kind of site, as in a solid solution, would usually lower the conductivity, and greatly if their masses differ widely.", "An element's sites are numbered in the order in which the structure lists them.", "Wavevectors q are in the reciprocal axes of the conventional cell.", "The remaining notes are on the crystal's structure and ground state.", "The gap in r²SCAN+rVV10 is typically 20 to 30% too narrow, by our tests."], "caution": "Some of these results are doubtful; see the notes after them.", "values": {"conductivity_W_per_m_K": null}, "structure": {"cell": {"a": 5.262, "b": 6.392, "c": 8.77, "alpha": 72.18, "beta": 86.57, "gamma": 69.93}, "sites": [["Na", "2i", 0.2313, 0.0455, 0.0993], ["H", "2i", 0.0929, 0.9233, 0.6491], ["H", "2i", 0.1197, 0.8264, 0.4326], ["H", "2i", 0.2009, 0.1712, 0.7613], ["H", "2i", 0.2412, 0.5947, 0.0635], ["H", "2i", 0.3036, 0.3721, 0.7611], ["H", "2i", 0.3646, 0.7283, 0.9167], ["Br", "2i", 0.3728, 0.3376, 0.3804], ["O", "2i", 0.0097, 0.9259, 0.3336], ["O", "2i", 0.2181, 0.7523, 0.99], ["O", "2i", 0.3005, 0.6521, 0.6168], ["O", "2i", 0.3184, 0.2116, 0.8216], ["O", "2i", 0.3235, 0.3185, 0.1934]], "relaxed_in": "r²SCAN+rVV10", "starting_structure": "a calculated one from the Materials Project"}, "ground_state": {"method": "r²SCAN+rVV10", "program": "dft", "energy_above_hull_meV_per_atom": 70, "magnetic_order": "none"}, "notes_on_the_results": {"notes": ["The conductivity isn't settled, since in displacements as large as thermal motion's at 600 K the cubic forces are 33.5% of the harmonic ones, and we trust force constants of the lattice at rest only up to 30%. The fitted force constants give no imaginary phonon.", "Its phonons' widths are on average 58.0% of their frequencies, counting none as over 100%, where we trust this perturbation theory only up to 8%. Without four-phonon scattering, whose calculated rates are unsure once they are so high, the mean width would be 11.2%. Much of the heat would pass by tunnelling between modes, which this method overestimates in a crystal of weakly bound layers, chains or molecules. The solution itself came to 2.83 W/(m K), as a mean over directions. That and the figures below may be far off, and count as no values. In our tests, crystals that were too anharmonic mostly came out at 0.4 to 0.9 times their measured conductivities, but CuI at 4 times. The force constants were fitted to the forces in 142 randomly displaced supercells, with Born charges found by perturbation theory with r²SCAN.", "By direction, the solution came to 2.58 W/(m K) along a, 3.16 along b and 2.68 along c, and its principal values are 2.29, 2.87 and 3.34. The lowest lies 38° from the normal to b and c. The lowest isn't settled, since much of it is tunnelling between modes, which this method overestimates across weakly bound layers or chains. The middle principal value, 2.87, may be too high, since 97% of it is tunnelling between modes, which this method overestimates across weakly bound chains or molecules.", "The heat capacity is 2.96 MJ/(m³ K). In displacements as large as classical thermal motion's, the cubic forces are 34% of the harmonic ones. The strongest bonds set that figure, which says little of a loosely held atom. Over all the modes, most of which carry little heat, the phonons' widths are on average 58.0% of their frequencies, and would be 11.2% without four-phonon scattering. Four-phonon collisions make 64% of the scattering of those that carry the heat.", "Half of the heat is carried by phonons below 53 cm⁻¹, and nine tenths below 252, in a spectrum that reaches 3569 and whose widest gap runs from 1714 to 3285. Half is carried by free paths of over 0.28 nm, in modes that hold 2.0% of the heat capacity. Half is carried by phonons that are faster than 1.5 km/s, and half by those that live longer than 0.22 ps. These medians follow whichever modes still carry the heat, so more scattering can raise them.", "By frequency, in steps of 50 cm⁻¹ from zero, the shares of the heat are 48, 15, 12, 8, 7, 5 and 4%, with 1% above 350. By branch, counted from the lowest at each wavevector, the first 6 carry 11, 25, 12, 3, 2 and 3%, and the other 72 together 44%.", "These are the 8 modes with the largest shares of the heat on this mesh of 245 wavevectors, each with its number of equivalent wavevectors, its frequency, speed and lifetime, and their joint share: branch 2 at q = (0, 1/7, 0), ×2, 18 cm⁻¹, 2.1 km/s, 4.2 ps, 5.4%; branch 2 at q = (0, 1/7, 1/5), ×2, 23 cm⁻¹, 2.4 km/s, 3.0 ps, 5.1%; branch 3 at q = (0, 0, 1/5), ×2, 29 cm⁻¹, 3.4 km/s, 1.1 ps, 3.5%; branch 2 at q = (1/7, 0, 0), ×2, 20 cm⁻¹, 2.2 km/s, 2.0 ps, 3.3%; branch 3 at q = (1/7, 0, 0), ×2, 32 cm⁻¹, 2.7 km/s, 0.90 ps, 2.3%; branch 2 at q = (0, 0, 1/5), ×2, 18 cm⁻¹, 2.1 km/s, 1.7 ps, 2.0%; branch 2 at q = (1/7, 1/7, 1/5), ×2, 22 cm⁻¹, 1.9 km/s, 1.5 ps, 1.6%; branch 1 at q = (0, 1/7, 1/5), ×2, 17 cm⁻¹, 1.6 km/s, 2.0 ps, 1.6%. The modes nearest Γ also stand for the longer waves that the mesh misses, so their shares, and those of the lowest frequencies, depend on the mesh. The four-phonon rates are sampled at random, so the lifetime and share of a mode that is scattered mostly that way can be far off.", "It would be 7% higher without four-phonon scattering, the same with one isotope of each element, and the same by relaxation times, which treat every collision as resisting the flow. Tunnelling between modes gives 97% of it, or 2.8 W/(m K), which is left out of the shares of the heat above. In grains of 100 nm, whose walls scatter every phonon, it is 2.83 W/(m K), or 100% as much. That includes 2.8 W/(m K) of tunnelling, which was calculated again with the walls' scattering added to the modes' widths. Of the heat in those grains, tunnelling aside, half is carried below 55 cm⁻¹ and nine tenths below 253, and the lowest three branches carry 48%. Tunnelling isn't calculated again for the mean values without four-phonon scattering and with one isotope of each element, but is held at 2.8 W/(m K).", "By the fitted force constants, the lowest optical mode at Γ is 40 cm⁻¹, moving the atoms mostly along b, with 53% of its kinetic energy on Br, 32% on O and 13% on Na; and the lowest mode of the waves that double the cell, at q = (1/2, 1/2, 0), is 23 cm⁻¹, with 70% of its kinetic energy on Br and 26% on O (11% on O3). Under 40 cm⁻¹ the fit can be off by tens of cm⁻¹, and can hide a weak instability. A mode can be low because its atoms are heavy, so these shares needn't show which atom is held most loosely.", "At 600 K its phonons are strongly damped. Heat then also shifts their frequencies, which is left out, and can change the value by a third or more. The widths and the four-phonon share may be too high, and the conductivity too low, since the crystal has stiff bonds, with phonons up to 3569 cm⁻¹, and where such bonds swing, as in a molecular ion, this method can overstate four-phonon scattering. Hydrogen's zero-point motion is large, and its effect on the force constants is left out. In our test, r²SCAN gave LiH 1.5 times its measured conductivity, and NaH 3 times a pressed pellet's.", "A separate calculation of its harmonic spectrum, by frozen waves, found no imaginary mode at its own wavevectors."]}, "run_times": {"this_property": ["Drawing of randomly displaced supercells: 4 s on 4 vCPUs (AMD EPYC).", "r²SCAN+rVV10 single point, 146 runs: from 3 s (78 atoms, 4 k-points) to 19 s (130 atoms, 6 k-points) on 16 vCPUs, summing to 21 min.", "r²SCAN DFPT permittivity and Born charges with their ground state (26 atoms, 60 k-points, further k-points of its own for the field's response): 17 s on 16 vCPUs (AMD EPYC).", "phono3py and FourPhonon, phonon Boltzmann transport with three-phonon scattering and randomly sampled four-phonon processes, after a fit of force constants to given forces (26 atoms, 245 three-phonon q-points): 24 min on 16 vCPUs (AMD EPYC).", "Together these used 12 vCPU-hours."]}}